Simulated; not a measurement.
{"material": "amorphous Si₇₂La₂₈ oxynitride with 69% N", "nominal_atomic_percent": {"La": 11.75, "N": 40.04, "O": 17.99, "Si": 30.22}, "how_its_cells_were_made": "The learned potential PET-MAD-S 1.6 cooled 6 melts of about 100 atoms (starting temperature 3700 to 4200 K) at 81 to 92 K/ps, with its pressure corrected to DFT's, to 45% of their starting temperature, and then to 300 K in a few ps. VASP, in r²SCAN+rVV10 without spin, then relaxed each glass's atoms and volume at 0 K. Springs kept the hot anions from pairing. So fast a quench leaves more disorder than a real glass has, and the composition may really crystallise or unmix.", "cell": "Number 3 of 6. One cell's values scatter about the glass's.", "atoms_in_the_cell": {"La": 11, "N": 39, "O": 18, "Si": 30}, "structure": {"method": "A learned potential's quench, last relaxed in r²SCAN+rVV10 by our DFT code.", "cubic_cell_side_angstrom": 10.828, "positions_angstrom": {"La": [[3.14, 5.52, 8.09], [10.43, 7.48, 9.56], [0.18, 10.35, 6.1], [6.89, 5.28, 5.67], [9.2, 2.52, 10.68], [4.23, 8.7, 5.48], [9.41, 2.81, 3.62], [2.12, 9.78, 10.81], [9.04, 9.89, 1.44], [3.96, 5.92, 2.58], [3.85, 2.11, 0.63]], "N": [[9.47, 9.12, 7.89], [2.46, 10.23, 8.31], [2.58, 4.14, 6.28], [6.59, 10.11, 1.4], [5.57, 1.67, 2.47], [0.92, 3.14, 4.26], [5.97, 4.38, 3.47], [0.47, 7.7, 4.03], [2.65, 3.83, 2.11], [0.56, 5.61, 8.28], [8.99, 5.72, 3.63], [0.36, 5.68, 5.57], [3.96, 5.95, 0.08], [0.52, 2.95, 9.38], [2.17, 7.55, 1.49], [5.79, 10.26, 9.14], [3.93, 2.44, 4.48], [0.71, 9.77, 2.14], [6.99, 2.25, 4.91], [2.2, 1.16, 3.1], [6.88, 10.34, 4.15], [2.92, 10.75, 5.62], [5.21, 4.05, 6.83], [7.22, 6.18, 1.46], [10.53, 3.49, 6.7], [10.02, 7.53, 1.49], [4.12, 1.8, 7.3], [6.46, 5.5, 9.63], [2.13, 7.66, 9.49], [9.37, 4.76, 9.95], [4.29, 3.62, 9.42], [5.75, 8.16, 10.4], [1.23, 5.33, 0.05], [6.66, 2.19, 8.77], [7.33, 10.76, 6.91], [4.25, 8.02, 7.82], [10.14, 0.89, 7.97], [8.62, 5.63, 7.42], [1.76, 8.09, 6.66]], "O": [[8.1, 8.23, 2.97], [7.99, 3.44, 1.75], [10.44, 9.91, 10.22], [6.82, 8.17, 7.64], [10.15, 1.08, 2.13], [5.56, 4.1, 0.92], [4.39, 10.36, 3.47], [1.58, 1.1, 0.66], [8.17, 7.13, 9.87], [1.5, 1.59, 7.0], [2.98, 6.81, 4.65], [10.69, 3.48, 1.48], [4.22, 10.58, 0.42], [8.22, 0.18, 9.63], [0.8, 5.5, 2.83], [8.34, 8.58, 5.55], [6.11, 7.57, 4.54], [9.21, 0.69, 4.99]], "Si": [[5.24, 2.86, 8.18], [1.5, 7.14, 5.32], [10.59, 6.09, 3.94], [0.26, 4.58, 9.62], [0.71, 8.08, 2.29], [1.04, 3.95, 5.69], [6.77, 6.85, 10.71], [2.62, 8.55, 8.08], [10.24, 5.17, 7.11], [5.6, 8.6, 8.68], [3.9, 3.12, 6.16], [3.39, 0.65, 4.2], [2.35, 2.84, 3.47], [5.89, 0.04, 2.76], [5.05, 4.79, 10.34], [5.65, 9.85, 0.04], [9.63, 10.48, 8.91], [8.66, 6.79, 2.31], [8.01, 9.14, 7.06], [6.92, 0.57, 8.52], [2.87, 0.63, 7.21], [0.92, 0.6, 2.07], [8.14, 5.53, 9.08], [0.24, 2.27, 7.88], [1.09, 4.48, 1.58], [7.29, 8.68, 4.29], [2.42, 6.66, 0.05], [7.58, 0.69, 5.32], [6.81, 4.5, 1.95], [5.75, 2.68, 3.81]]}}, "density": {"method": "The volume that VASP's r²SCAN+rVV10 gave after the learned potential's quench.", "known_error": "It was 4% from the measured density (root mean square) in 45 oxide glasses and dense films.", "g_per_cm3": 4.19}, "thermal_conductivity": {"method": "Calculated by the harmonic theory of Allen and Feldman, in r²SCAN+rVV10 without spin, by our plane-wave PAW DFT code. That relaxed the cell's atoms again at its volume, to 0.003 eV/Å, and found its force constants by perturbation theory, at 500 eV and Γ. They were interpolated to 4×4×4 wavevectors, with the long-ranged forces of the Born charges. A mode's diffusivity sums its couplings to the others by the heat flux, and we gave that sum's delta function a Gaussian's standard deviation of 1.5 meV, which is four spacings of the lower half of the modes. The modes have Bose–Einstein statistics, and the structure is frozen at every temperature. Anharmonicity, the long free paths of sound waves, any electrons' heat and a film's interfaces are left out.", "known_error": "It usually reads low, and it failed its check on films. For about 55 bulk oxide glasses at room temperature, it gave a median 0.8 of the measured value, and 0.65 to 1.1 for eight in ten. About a quarter of those were measured as diffusivities, which we multiplied by our own heat capacities. For 19 oxide and nitride films the median was 0.8 too, but that range was 0.5 to 1.6, and it predicted the changes between one laboratory's films no better than assuming none. In–Zn and In–Ga–Zn oxides read 0.45 to 0.75, and no oxide of Hf or Zr could be checked. Other temperatures are nearly unchecked, and the cold values can be much lower still, as Si₃N₄'s was at 100 K.", "at_300_k_w_per_m_k": 0.835, "along_x_y_and_z_at_300_k_w_per_m_k": [0.774, 0.834, 0.897], "by_temperature_w_per_m_k": {"100 K": 0.337, "150 K": 0.515, "200 K": 0.653, "250 K": 0.757, "300 K": 0.835, "400 K": 0.94, "500 K": 1.0, "600 K": 1.04}}, "dielectric_response": {"method": "Perturbation theory in r²SCAN+rVV10 by our DFT code, on a shifted 2×2×2 mesh, with the ions' part from the harmonic modes at Γ. One soft mode can dominate that part in a cell.", "known_error": "These weren't themselves checked against measurements. In 356 oxide cells both constants were a median 2% above those of a method in VASP, whose static constant erred by about 25% against measured oxides. That one was 1.6 to 1.8 times too high for five of nine films with much La or Zr, and only 0.4 to 0.6 of the four highest measured constants, those of Nb₂O₅, SrTa₂O₆, LaLuO₃ and a bismuth borate.", "electronic_dielectric_constant": 4.2, "static_dielectric_constant": 13.3, "mean_born_charges_e": {"La": 4.09, "N": -2.57, "O": -2.24, "Si": 3.18}}, "run_times": ["r²SCAN+rVV10 relaxation, perturbation theory with a field and Allen–Feldman sums in our DFT code (98 atoms): 447 s on 16 vCPUs (AMD EPYC)."]}